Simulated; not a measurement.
{"material": "amorphous Zr₅₅Al₄₅ oxynitride with 10% N", "family": "amorphous high-κ oxides", "design": {"base": "Zr", "second": "Al", "second_percent": 45, "third": null, "third_percent": 0, "fourth": null, "fourth_percent": 0, "nitrogen": 10}, "nominal_atomic_percent": {"Al": 16.73, "N": 6.28, "O": 56.55, "Zr": 20.44}, "method": "One cell of this glass, which learned potentials quenched from the melt and DFT then relaxed. One cell's values scatter about the glass's. Springs kept the hot anions from pairing. So fast a quench leaves more disorder than a real glass has, and the composition may really crystallise or unmix. VASP then calculated the cells in r²SCAN+rVV10 at one k-point, without spin. A cell counts as relaxed if no force is over 0.15 eV/Å. A learned potential proposes how the ions follow a strain or a field, and directions in which it slides are pinned. That can leave one cell's modulus a fifth too high. The moduli are Voigt's averages, an upper bound. Neighbours are counted within 1.32 times the cation's usual distance to its three nearest anions, and their means are over the cations. The mean bond length averages each kind of bond's median. The formation energy is from the elements' crystals and molecules, whose runs had their own cutoff and k-meshes, with no correction. The electrons' responses are plain r²SCAN's. The spectrum is of independent electrons on a finer mesh, with the empty bands raised by HSE06's shift. Tauc's line is fitted where α is 30,000 to 200,000 per cm, and no gap is given where it ends well below the cells' lowest transitions. The index is at 633 nm, from ε∞ in a finite field, with that spectrum's dispersion.", "check_against_measurements": {"summary": "Against measurements on dense films and bulk glasses of oxides and oxynitrides, this method's mean error, and its root-mean-square error in a change, were: density 1% low and 5% (45 cases); Young's modulus 18% low and 21% (29 cases); index 1% high and 3% (34 cases); dielectric constant κ 3% low and 37% (76 cases); Tauc gap 13% low and 23% (31 cases, and 1 with no value). Over amorphous materials of all sorts, they were 1% high and 2% for 50 bond lengths, and 1% high and 13% for 53 coordination numbers. No formation energy or thermal conductivity was compared.", "properties": {"density": {"bar": "met", "least_change_taken_as_resolved": "12%"}, "Young's modulus": {"bar": "missed, with an error in a change of 21% (23% among films), against a bar of 11% and 64% for predicting no change", "least_change_taken_as_resolved": "26%"}, "refractive index": {"bar": "missed, with an error in a change of 4.1% among films, against a bar of 3.5% and 19% for predicting no change", "least_change_taken_as_resolved": "7%"}, "dielectric constant κ": {"bar": "missed, with an error in a change of 37% (45% among films), against a bar of 15% and 90% for predicting no change", "least_change_taken_as_resolved": "57%"}, "Tauc gap": {"bar": "missed, with an error in a change of 23%, against a bar of 9% and 39% for predicting no change", "least_change_taken_as_resolved": "26%"}, "mean bond length": {"bar": "missed, with an error in a change of 2.7% among films, against a bar of 2% and 22% for predicting no change", "least_change_taken_as_resolved": "4%"}, "mean coordination number": {"bar": "missed, with an error in a change of 13% (15% among films), against a bar of 10% and 69% for predicting no change", "least_change_taken_as_resolved": "17%"}}}, "known_limit": "In the comparison with measurements, five of nine films with much La or Zr had a calculated κ of 1.6 to 1.8 times the measured one, though two of LaLuO₃ had a third too little. So a rise in κ that comes from adding either may not be real.", "atoms_in_the_cell": {"Al": 16, "N": 6, "O": 55, "Zr": 20}, "density_g_per_cm3": 4.846, "youngs_modulus_gpa": 159.082, "mean_coordination": 5.722, "mean_bond_length_angstrom": 2.029, "formation_energy_ev_per_atom": -3.283, "static_dielectric_constant": 20.042, "refractive_index": 2.102, "tauc_gap_ev": 4.382, "bulk_modulus_gpa": 131.691, "shear_modulus_gpa": 61.248, "electronic_dielectric_constant": 4.265, "hse06_gap_between_levels_at_gamma_ev": 3.911, "failures": [], "structure_from_the_learned_potential": {"cubic_cell_side_angstrom": 10.348, "positions_angstrom": {"Al": [[6.486, 8.42, 5.561], [7.198, 5.455, 6.645], [3.759, 8.997, 7.457], [8.359, 6.695, 0.83], [3.392, 1.081, 5.289], [5.845, 7.23, 2.671], [9.001, 2.721, 6.529], [9.124, 3.536, 1.172], [5.621, 4.477, 2.017], [8.166, 0.628, 1.648], [2.303, 6.557, 8.396], [7.188, 3.839, 9.375], [1.572, 3.329, 5.999], [7.32, 9.184, 9.771], [8.155, 0.297, 4.768], [8.099, 4.934, 3.655]], "N": [[8.749, 10.061, 0.146], [9.21, 1.782, 4.879], [8.251, 8.946, 5.483], [1.88, 2.083, 4.733], [2.358, 4.821, 5.105], [2.542, 10.092, 6.424]], "O": [[8.613, 5.078, 0.098], [7.367, 1.726, 6.735], [3.574, 7.429, 4.188], [0.114, 9.48, 8.208], [5.288, 9.366, 6.504], [3.501, 2.935, 9.732], [0.896, 6.189, 7.388], [4.688, 1.694, 6.536], [9.59, 7.272, 9.432], [9.49, 1.799, 1.734], [4.435, 2.146, 4.077], [1.137, 7.087, 3.635], [6.116, 6.701, 5.935], [3.488, 10.117, 4.031], [5.04, 4.192, 5.979], [5.838, 2.485, 8.815], [10.18, 1.667, 7.673], [6.448, 0.683, 4.48], [2.358, 2.695, 7.442], [6.444, 1.043, 1.834], [1.509, 5.395, 9.623], [6.672, 3.827, 3.276], [7.543, 9.294, 8.029], [7.733, 4.195, 5.508], [3.661, 0.081, 8.725], [0.716, 9.748, 3.755], [9.014, 6.308, 4.408], [8.589, 10.05, 3.086], [0.308, 7.995, 5.714], [4.765, 8.114, 8.757], [1.012, 0.572, 10.021], [3.058, 7.486, 6.688], [2.242, 4.993, 2.071], [2.175, 8.225, 9.09], [1.656, 2.523, 2.109], [6.005, 0.037, 9.773], [6.974, 7.506, 10.306], [3.949, 0.429, 1.213], [8.601, 3.61, 8.208], [6.412, 5.028, 8.198], [4.77, 5.807, 2.847], [10.334, 4.017, 6.293], [9.537, 7.773, 1.638], [7.307, 6.265, 2.335], [4.876, 8.44, 1.754], [3.825, 6.634, 0.366], [6.0, 4.606, 0.288], [8.683, 6.245, 7.208], [3.783, 5.482, 8.03], [4.346, 3.258, 1.786], [9.379, 4.29, 2.69], [2.019, 8.48, 1.261], [7.859, 2.595, 0.155], [6.12, 8.491, 3.836], [0.108, 3.344, 10.209]], "Zr": [[4.258, 3.39, 7.805], [2.915, 3.39, 3.416], [0.448, 5.911, 5.377], [4.021, 6.009, 5.651], [0.275, 1.4, 3.494], [2.041, 3.76, 0.469], [9.562, 8.246, 3.689], [5.168, 10.213, 2.993], [2.824, 6.862, 2.302], [5.098, 1.816, 0.392], [9.546, 1.506, 9.596], [6.066, 0.536, 7.716], [1.643, 0.634, 7.998], [0.297, 8.814, 10.313], [9.928, 5.215, 8.712], [2.136, 8.747, 4.896], [6.223, 2.669, 5.03], [3.685, 9.012, 0.049], [5.331, 6.33, 9.469], [9.223, 8.275, 7.237]]}}, "structure_relaxed_by_dft": {"cubic_cell_side_angstrom": 10.334, "positions_angstrom": {"Al": [[6.482, 8.411, 5.554], [7.162, 5.435, 6.634], [3.752, 8.995, 7.444], [8.378, 6.692, 0.79], [3.391, 1.096, 5.293], [5.858, 7.207, 2.665], [8.989, 2.718, 6.538], [9.114, 3.525, 1.167], [5.608, 4.457, 2.004], [8.147, 0.625, 1.653], [2.284, 6.565, 8.355], [7.175, 3.828, 9.368], [1.565, 3.341, 5.996], [7.305, 9.157, 9.752], [8.142, 0.305, 4.779], [8.098, 4.931, 3.636]], "N": [[8.731, 10.039, 0.15], [9.198, 1.795, 4.876], [8.248, 8.942, 5.491], [1.879, 2.096, 4.73], [2.351, 4.834, 5.106], [2.529, 10.091, 6.419]], "O": [[8.584, 5.049, 0.087], [7.368, 1.707, 6.719], [3.585, 7.427, 4.192], [0.116, 9.462, 8.217], [5.276, 9.353, 6.487], [3.505, 2.911, 9.702], [0.821, 6.283, 7.387], [4.68, 1.693, 6.534], [9.562, 7.24, 9.469], [9.478, 1.788, 1.724], [4.43, 2.156, 4.078], [1.147, 7.087, 3.634], [6.102, 6.696, 5.93], [3.497, 10.114, 4.048], [5.05, 4.194, 5.96], [5.845, 2.468, 8.801], [10.161, 1.659, 7.653], [6.434, 0.674, 4.482], [2.359, 2.7, 7.425], [6.432, 1.044, 1.841], [1.515, 5.354, 9.551], [6.676, 3.811, 3.251], [7.539, 9.273, 8.015], [7.725, 4.191, 5.495], [3.667, 0.077, 8.713], [0.719, 9.755, 3.733], [9.0, 6.297, 4.406], [8.561, 10.039, 3.093], [0.294, 8.013, 5.678], [4.757, 8.096, 8.729], [1.015, 0.577, 10.013], [3.031, 7.489, 6.685], [2.234, 4.991, 2.052], [2.17, 8.203, 9.103], [1.652, 2.524, 2.1], [5.998, 0.026, 9.762], [6.958, 7.486, 10.288], [3.944, 0.417, 1.216], [8.574, 3.583, 8.2], [6.367, 4.984, 8.176], [4.776, 5.789, 2.85], [10.324, 4.038, 6.333], [9.535, 7.761, 1.642], [7.317, 6.248, 2.317], [4.871, 8.412, 1.757], [3.819, 6.604, 0.362], [5.984, 4.589, 0.281], [8.62, 6.231, 7.235], [3.767, 5.488, 7.989], [4.325, 3.251, 1.774], [9.387, 4.274, 2.686], [2.026, 8.471, 1.277], [7.842, 2.581, 0.163], [6.132, 8.47, 3.827], [0.106, 3.334, 10.195]], "Zr": [[4.271, 3.386, 7.792], [2.911, 3.394, 3.408], [0.454, 5.927, 5.364], [4.026, 6.011, 5.66], [0.273, 1.417, 3.484], [2.042, 3.746, 0.455], [9.547, 8.248, 3.684], [5.163, 10.185, 2.992], [2.833, 6.85, 2.303], [5.095, 1.796, 0.384], [9.517, 1.491, 9.582], [6.064, 0.525, 7.705], [1.65, 0.668, 7.993], [0.304, 8.803, 10.319], [9.909, 5.19, 8.69], [2.138, 8.75, 4.882], [6.225, 2.666, 5.01], [3.684, 8.993, 0.052], [5.32, 6.317, 9.446], [9.228, 8.245, 7.241]]}}, "run_times": ["melt and quench on the learned potential PET-MAD-S 1.6 (with VASP's single points, to correct its pressure), 6 runs (97 to 102 atoms): 6,148 to 7,537 s each on 4 vCPUs (AMD EPYC).", "r²SCAN+rVV10 relaxation in VASP, 6 runs (97 to 102 atoms): 271 to 478 s each on 16 vCPUs (AMD EPYC, Intel Xeon).", "r²SCAN response to a field in VASP, 4 runs (97 to 102 atoms): 844 to 1,849 s each on 16 vCPUs (AMD EPYC, Intel Xeon).", "r²SCAN+rVV10 force constants in VASP, 4 runs (97 to 102 atoms): 516 to 1,362 s each on 16 vCPUs (AMD EPYC, Intel Xeon).", "r²SCAN+rVV10 elastic constants in VASP, 6 runs (97 to 102 atoms): 649 to 1,151 s each on 16 vCPUs (AMD EPYC, Intel Xeon).", "HSE06 levels in VASP, 4 runs (97 to 102 atoms): 209 to 293 s each on 16 vCPUs (AMD EPYC).", "r²SCAN optical spectrum in VASP, 4 runs (97 to 102 atoms): 568 to 938 s each on 16 vCPUs (AMD EPYC, Intel Xeon)."]}